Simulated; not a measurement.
{"formula": "C26H30N8NiS4", "space_group": "P-1", "property": "refractive index and optical absorption", "method": {"name": "r²SCAN+rVV10 by independent particles, moved to HSE06's gap, without excitons, local fields, phonons or spin–orbit coupling", "program": "dft", "known_error": "In our tests on three crystals of molecules or rare-gas atoms the refractive index was 6 to 9% too high, partly because their relaxed cells are denser than the measured ones."}, "notes": ["The onsets rest on HSE06's gap, which is too narrow in such crystals, and leave out excitons, which lower a real edge and so take back much of that error, or reverse it. In our two tests, that gap lay 0.3 and 0.4 eV above the measured edge of absorption.", "Coordinates of k are in the reciprocal axes of the conventional cell."], "caution": "The crystal's structure or ground state is in some doubt; see the notes after the results.", "values": {"refractive_index_at_long_wavelengths": 1.89, "electronic_permittivity": 3.59, "refractive_index_at_589_nm": 2.02, "refractive_index_at_589_nm_by_polarisation": {"at 46° from c": 1.69, "at 34° from b": 2.09, "at 48° from c": 2.23}, "birefringence_at_long_wavelengths": 0.438, "birefringence_at_589_nm": 0.532, "abbe_number": null, "onset_of_direct_absorption_at_1_per_μm_eV": 2.56, "onset_above_band_gap_eV": 0.2, "onset_of_direct_absorption_at_10_per_μm_eV": 2.64, "direct_absorption_at_589_nm_per_μm": 0, "efficiency_of_an_ideal_solar_cell_0.5_μm_thick_by_direct_absorption_percent": 6.4}, "structure": {"cell": {"a": 8.375, "b": 8.624, "c": 10.785, "alpha": 105.57, "beta": 99.63, "gamma": 104.9}, "sites": [["Ni", "1a", 0, 0, 0], ["C", "2i", 0.116, 0.3026, 0.2608], ["C", "2i", 0.1291, 0.4595, 0.3521], ["C", "2i", 0.116, 0.3525, 0.8373], ["C", "2i", 0.1913, 1.0041, 0.6169], ["C", "2i", 0.2196, 0.2078, 0.2842], ["C", "2i", 0.3451, 0.2562, 0.404], ["C", "2i", 0.3207, 0.5889, 0.0833], ["C", "2i", 0.2949, 0.5184, 0.7218], ["C", "2i", 0.3742, 1.0105, 0.6656], ["C", "2i", 0.3558, 0.604, 0.9621], ["C", "2i", 0.4245, 0.1322, 0.9063], ["C", "2i", 0.4102, 0.7131, 0.2014], ["C", "2i", 0.5089, 0.2511, 1.0275], ["N", "2i", 0.136, 0.5907, 0.4224], ["N", "2i", 0.2647, 0.4895, 0.844], ["N", "2i", 0.4495, 0.2894, 0.5011], ["N", "2i", 0.4643, 0.1481, 0.7928], ["H", "2i", 0.0257, 0.4028, 0.8843], ["H", "2i", 0.1182, 0.9879, 0.6901], ["H", "2i", 0.0519, 0.2803, 0.7338], ["H", "2i", 0.1311, 0.8954, 0.5263], ["H", "2i", 0.1877, 0.1196, 0.595], ["H", "2i", 0.1522, 0.2677, 0.8876], ["H", "2i", 0.2214, 0.481, 0.0848], ["H", "2i", 0.2072, 0.4137, 0.6373], ["H", "2i", 0.271, 0.635, 0.7145], ["H", "2i", 0.322, 1.0192, 0.8957], ["H", "2i", 0.3795, 0.8915, 0.6804], ["H", "2i", 0.386, 0.7068, 0.2957], ["H", "2i", 0.4478, 0.0326, 0.5943], ["H", "2i", 0.4698, 0.229, 0.1135], ["H", "2i", 0.4253, 0.5256, 0.7155], ["S", "2i", 0.0388, 0.7704, 0.889], ["S", "2i", 0.196, 0.0166, 0.1653]], "relaxed_in": "r²SCAN+rVV10", "starting_structure": "a measured one from the Crystallography Open Database"}, "ground_state": {"method": "r²SCAN+rVV10", "program": "dft", "energy_above_hull_meV_per_atom": 224, "magnetic_order": "none"}, "notes_on_the_results": {"notes": ["Every transition is moved up by 1.01 eV, which makes the least direct gap 2.37 eV, as in HSE06. That is also its band gap, to within 0.02 eV.", "The transition across r²SCAN+rVV10's least direct gap, at the zone-boundary point k = (0.5, 0, −0.5), is forbidden or nearly so: its Kane energy 2|p|²/m is under 0.01 eV. The first transition at that point whose mean Kane energy is 1 eV or more lies 1.66 eV higher.", "Some polarisation reaches 1 per μm at 2.55 eV, and each has done so by 3.78 eV. But they don't all reach it at once until 3.97 eV.", "Up to 9 eV, the mean ε₂, smoothed by 0.1 eV, has 6 peaks, of which the lowest in energy and the most prominent are 1.7 at 2.7 eV, 2.7 at 4.0 eV, 6.7 at 4.8 eV and 2.7 at 7.8 eV.", "The mean index rises by 0.3402 from 656 to 486 nm, for an Abbe number of 3.0, which doesn't count, since the crystal absorbs at or near those wavelengths.", "Sunlight (AM1.5G) offers 8.1 mA/cm² above the band gap of 2.36 eV, of which a film 500 nm thick on a mirror, with no reflection at its front, absorbs 3.4. With only the radiative loss of a perfect absorber with that gap, a film's efficiency would be 6.4%.", "The remaining notes are on the crystal's structure and ground state.", "The crystal's relaxation moved far from the starting structure.", "Its volume ends 8% smaller and its cell's b ends 8% shorter than in the measured structure from which it began. The calculation leaves out thermal and zero-point expansion.", "In our tests on crystals of molecules, so narrow a gap in r²SCAN+rVV10 was typically 40 to 50% narrower than HSE06's."]}, "run_times": {"this_property": ["HSE06 single point with band energies (69 atoms, 18 k-points, bands at 6 k-points): 64 s on 32 vCPUs (Intel Xeon).", "r²SCAN+rVV10 single point with independent-particle optics (69 atoms, 36 k-points, 281 bands, k·p interpolation between the k-points): 1.8 min on 16 vCPUs (Intel Xeon).", "r²SCAN+rVV10 single point with independent-particle optics (69 atoms, 36 k-points, 1 k-point for the optics, 88 empty bands): 79 s on 16 vCPUs (Intel Xeon).", "Together these used 84 vCPU-minutes."]}}